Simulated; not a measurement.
{"formula": "CaZnAsI", "space_group": "R-3m", "property": "relaxed structure and formation energy", "method": {"name": "r²SCAN+rVV10", "program": "dft", "known_error": "On layered crystals in our tests, it missed measured formation enthalpies by 0.08 eV per atom and volumes by 1.9% on average. Its competing phases and elements may have used any of our builds. Put on one zero, their energies agreed within 0.13 meV per atom in nine of ten, but about one magnetic run in fifty ended in another state."}, "notes": ["A learned potential took the relaxation's first steps, and DFT finished it. No distortion of lower symmetry was looked for, except any that an order of spins or orbitals brings, so the crystal may be unstable against one.", "The values with spin–orbit coupling rest on a further run, with no atom moved. All the others leave it out.", "The hull is built from a list of measured and predicted phases of these elements, in the same method. Most of those were relaxed by a learned potential and then loosely by DFT, which in a few left the potential's cell as it was.", "Our list of phases has no other structure of this formula, so none was compared.", "With spin–orbit coupling a gap in r²SCAN+rVV10 is usually too narrow, so it needn't be nearer the real one than the gap without."], "caution": "Some of these results are doubtful; see the notes after them.", "structure": {"cell": {"a": 4.206, "c": 42.523}, "sites": [["Ca", "6c", 0, 0, 0.081], ["Zn", "6c", 0, 0, 0.3119], ["As", "6c", 0, 0, 0.3724], ["I", "6c", 0, 0, 0.2079]], "relaxed_in": "r²SCAN+rVV10", "before_relaxation": {"source": "a calculated one from the Alexandria database", "space_group": "R-3m", "cell": {"a": 4.272, "c": 44.672}, "sites": [["Ca", "6c", 0, 0, 0.078], ["Zn", "6c", 0, 0, 0.3127], ["As", "6c", 0, 0, 0.3711], ["I", "6c", 0, 0, 0.2131]]}}, "values": {"formation_energy_eV_per_atom": -1.174, "energy_above_hull_meV_per_atom": 20, "cohesive_energy_eV_per_atom": 3.28, "band_gap_eV": 1.05, "gap_is_direct": true, "least_direct_gap_eV": 1.05, "density_g_per_cm3": 4.7, "volume_Å3_per_atom": 27.15, "magnetic_order": "none", "formation_energy_with_spin_orbit_eV_per_atom": -1.167, "band_gap_with_spin_orbit_eV": 0.93, "least_direct_gap_with_spin_orbit_eV": 0.93, "dimensions_of_bonding": 2, "is_polar": false, "nearest_neighbours_Å": {"Zn–As": 2.54, "Ca–As": 3.01, "Ca–I": 3.08}, "neighbours": {"Ca": "3 As at 3.01 Å and 3 I at 3.08 Å [CaAs₃I₃ octahedron, angles 86 to 93°]", "Zn": "4 As (3 at 2.54 and 1 at 2.57 Å) and 3 Zn at 3.03 Å [ZnAs₄ tetrahedron]", "As": "4 Zn (3 at 2.54 and 1 at 2.57 Å) and 3 Ca at 3.01 Å", "I": "3 Ca at 3.08 Å"}, "shortest_distances_of_other_pairs_Å": {"Ca–Zn": 3.51}, "lowest_mixture_of_other_formulas": [{"formula": "CaZn2As2", "space_group": "P-3m1", "share_of_atoms": 0.625, "formation_energy_eV_per_atom": -0.802, "structure_is_from": "the Materials Project"}, {"formula": "CaI2", "space_group": "P-3m1", "share_of_atoms": 0.375, "formation_energy_eV_per_atom": -1.849, "structure_is_from": "the Materials Project"}], "energy_above_that_mixture_meV_per_atom": 20}, "notes_on_the_results": {"notes": ["Through its 3 As and 3 I, Ca shares edges with 6 Ca and 3 Zn, and corners with 6 Zn. Through its 4 As, Zn shares edges with 3 Ca and 3 Zn, and corners with 6 Ca and 6 Zn (Zn–As–Zn 112°).", "The strongest bonds, judged by their lengths, form layers, and the shortest contact between those is I–I at 4.26 Å.", "The formation energy is relative to fcc Ca, hcp Zn, grey As and solid I₂.", "No moments survive from a start with parallel spins.", "The band gap is direct, at Γ. The conduction bands are as low at the zone-boundary point k = (0, 0, 1.5), to within 0.01 eV. Here k is in the reciprocal axes of the conventional cell.", "At its size, the gap in r²SCAN+rVV10 is typically 20 to 40% too narrow, by our tests, and can be under half the real one."]}, "run_times": {"relaxation_and_ground_state": ["The learned potential PET-MAD, first guess at the structure, which DFT may not use (8 atoms): 11 s on 4 vCPUs (AMD EPYC).", "r²SCAN+rVV10 single point, 2 runs (8 atoms, 49 k-points): 4 s and 7 s (spin-polarised) on 4 vCPUs.", "r²SCAN+rVV10 relaxation (8 atoms, 100 k-points, 7 steps): 16 s on 4 vCPUs (AMD EPYC).", "r²SCAN+rVV10 relaxation (8 atoms, 196 k-points, 2 steps): 7 s on 16 vCPUs (AMD EPYC).", "r²SCAN+rVV10 single point with band energies, 2 runs (8 atoms, 49 k-points): 6 s (bands at 8 k-points) and 13 s (bands at 41 k-points) on 4 vCPUs.", "r²SCAN+rVV10+SOC single point with band energies, 2 runs (8 atoms, 49 k-points): 6 s (bands at 6 k-points) and 9 s (with a search for the band edges over many further k-points) on 16 vCPUs.", "Together these used 9.7 vCPU-minutes."]}}